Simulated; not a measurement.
{"formula": "Ni4Pd2Pt", "space_group": "Cmmm", "property": "relaxed structure and formation energy", "method": {"name": "r²SCAN", "program": "dft", "known_error": "On magnetic metals in our tests, it missed measured formation enthalpies by 0.08 eV per atom and volumes by 2% on average. Its competing phases and elements may have used any of our builds. Put on one zero, their energies agreed within 0.13 meV per atom in nine of ten, but about one magnetic run in fifty ended in another state."}, "notes": ["A learned potential took the relaxation's first steps, and DFT finished it. No distortion of lower symmetry was looked for, except any that an order of spins or orbitals brings, so the crystal may be unstable against one.", "The values with spin–orbit coupling rest on a further run, with no atom moved and the spins started along c. All the others leave it out.", "The hull is built from a list of measured and predicted phases of these elements, in the same method. Most of those were relaxed by a learned potential and then loosely by DFT, which in a few left the potential's cell as it was.", "In our tests the cohesive energies of 22 transition metals missed by 0.4 eV per atom on average, and a compound carries its elements' errors in proportion.", "The states at the Fermi level are averaged over about 0.1 eV.", "A label such as Ni1 counts that element's sites, in the structure's order.", "The formation energy is relative to ferromagnetic fcc Ni, fcc Pd (ferromagnetic in r²SCAN, unlike the real metal; the moments lower that metal by about 10 meV per Pd atom) and fcc Pt.", "Our list of phases has no other structure of this formula, so none was compared.", "r²SCAN can give a metal moments that are too large, or that the real one lacks, and can choose the wrong order."], "caution": "Some of these results are doubtful; see the notes after them.", "values": {"formation_energy_eV_per_atom": 0.021, "energy_above_hull_meV_per_atom": 81, "cohesive_energy_eV_per_atom": 4.62, "band_gap_eV": 0.0, "states_at_fermi_level_per_eV_per_atom": 0.86, "unenhanced_sommerfeld_coefficient_mJ_per_K2_per_mol_of_atoms": 2.02, "density_g_per_cm3": 11.89, "volume_Å3_per_atom": 12.82, "magnetic_order": "ferromagnetic", "kind_of_order_is_decided_in_this_method": false, "net_moment_μB_per_formula_unit": 3.98, "formation_energy_with_spin_orbit_eV_per_atom": 0.024, "band_gap_with_spin_orbit_eV": 0.0, "states_at_fermi_level_with_spin_orbit_per_eV_per_atom": 0.88, "dimensions_of_bonding": 3, "is_polar": false, "nearest_neighbours_Å": {"Ni–Ni": 2.42, "Ni–Pd": 2.6, "Ni–Pt": 2.63}, "neighbours": {"Ni1": "8 Ni (4 at 2.42, 2 at 2.66 and 2 at 2.67 Å) and 4 Pt at 2.63 Å [cuboctahedron]", "Ni2": "8 Ni (4 at 2.42, 2 at 2.66 and 2 at 2.67 Å) and 4 Pd at 2.60 Å [cuboctahedron]", "Pd": "4 Ni at 2.60 Å and 6 Pd (2 at 2.66, 2 at 2.67 and 2 at 2.72 Å)", "Pt": "8 Ni at 2.63 Å and 4 Pt (2 at 2.66 and 2 at 2.67 Å) [cuboctahedron]"}, "lowest_mixture_of_other_formulas": [{"formula": "Ni3Pt", "space_group": "Pm-3m", "share_of_atoms": 0.571, "formation_energy_eV_per_atom": -0.09, "structure_is_from": "the Materials Project"}, {"formula": "NiPd3", "space_group": "P4/mmm", "share_of_atoms": 0.381, "formation_energy_eV_per_atom": -0.023, "structure_is_by_analogy": true}, {"formula": "Ni", "share_of_atoms": 0.048}], "energy_above_that_mixture_meV_per_atom": 81}, "structure": {"cell": {"a": 2.669, "b": 25.282, "c": 2.661}, "sites": [["Ni", "4i", 0, 0.0725, 0], ["Ni", "4j", 0, 0.3675, 0.5], ["Pd", "4i", 0, 0.2031, 0], ["Pt", "2c", 0.5, 0, 0.5]], "relaxed_in": "r²SCAN", "before_relaxation": {"source": "a calculated one from the Alexandria database", "space_group": "Cmmm", "cell": {"a": 2.675, "b": 25.919, "c": 2.668}, "sites": [["Ni", "4i", 0, 0.0718, 0], ["Ni", "4j", 0, 0.3672, 0.5], ["Pd", "4i", 0, 0.2037, 0], ["Pt", "2c", 0.5, 0, 0.5]]}}, "notes_on_the_results": {"notes": ["The magnetic order is undecided, since the lowest states are too close to rank with confidence."]}, "run_times": {"relaxation_and_ground_state": ["The learned potential PET-OMat, first guess at the structure, which DFT may not use (7 atoms): 10 s on 4 vCPUs (AMD EPYC).", "r²SCAN single point, 11 runs (7 atoms): from 15 s (484 k-points, light settings) to 66 s (484 k-points, spin-polarised, light settings) on 4 vCPUs, summing to 6.5 min.", "r²SCAN single point, 21 runs (spin-polarised): from 11 s to 60 s (both of those: 14 atoms, 242 k-points, light settings) on 16 vCPUs, summing to 11 min.", "r²SCAN relaxation, 4 runs (spin-polarised): from 13 s (7 atoms, 400 k-points, 5 steps) to 77 s (14 atoms, 504 k-points, 4 steps) on 16 vCPUs, summing to 2.6 min.", "r²SCAN single point (14 atoms, 242 k-points, spin-polarised, light settings): 2.1 min on 32 vCPUs (Intel Xeon).", "r²SCAN single point (14 atoms, 242 k-points, spin-polarised, light settings): 56 s on 16 vCPUs (AMD EPYC).", "r²SCAN single point with band energies (7 atoms, 936 k-points, bands at 404 k-points, spin-polarised): 25 s on 16 vCPUs (AMD EPYC).", "r²SCAN single point with density of states (7 atoms, 264 k-points, 2,112-point k-mesh for the density of states, spin-polarised): 17 s on 16 vCPUs (AMD EPYC).", "r²SCAN+SOC single point with density of states (7 atoms, 264 k-points, 2,112-point k-mesh for the density of states): 52 s on 16 vCPUs (AMD EPYC).", "Together these used 5.8 vCPU-hours."]}}